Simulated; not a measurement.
{"formula": "CaFeSnF6", "space_group": "P4_2nm", "property": "phonon spectrum", "method": {"name": "harmonic phonons by finite displacements in r²SCAN+U", "program": "Our DFT code for the forces and phonopy 4.13 for the interpolation, with our own scripts for the force constants and sums", "known_error": "In our tests of r²SCAN, 11 of 136 crystals with a measured structure had an imaginary mode, and in 7 crystals whose lowest mode was at 20i to 73i cm⁻¹, VASP's lay within 9 cm⁻¹ of it."}, "notes": ["The force constants are from frozen waves at 6 distinct wavevectors, on a superlattice that is at least 10 Å across.", "The LO–TO splitting is from Born charges and ε∞ found by perturbation theory in our DFT code with PBEsol+U, on the crystal as relaxed in PBEsol+U, with a U of 3.5 eV on Fe, so the longitudinal modes and the highest frequency are less sure than the rest.", "The optical frequencies at Γ are without the shift of the longitudinal modes.", "The zone's boundary is listed only where a wave doubles the cell.", "The dispersion's lines are in the reciprocal axes of the conventional cell, and run from Γ up to the wave that doubles the primitive cell. A point with * is interpolated, which is least sure for the lowest branches, and can make a real mode imaginary. At ζ = 0 the longitudinal modes have their shift for that direction.", "A negative frequency is an imaginary one.", "The values leave out spin–orbit coupling.", "The remaining notes are on the crystal's structure and ground state.", "In our tests on five chlorides and bromides, the gap in r²SCAN with a U was up to 1.5 eV too narrow. We have tested no fluoride, whose gap may be several eV too narrow.", "r²SCAN+U can choose the wrong magnetic order, or give one to a crystal that really has none."], "caution": "Some of these results are doubtful; see the notes after them.", "structure": {"cell": {"a": 5.165, "c": 10.591}, "sites": [["Ca", "2a", 0, 0, 0], ["Fe", "2a", 0, 0, 0.3359], ["Sn", "2a", 0, 0, 0.664], ["F", "4c", 0.179, 0.179, 0.1745], ["F", "4c", 0.1874, 0.1874, 0.5014], ["F", "4c", 0.2331, 0.2331, 0.8604]], "relaxed_in": "r²SCAN+U (U = 2.5 eV on Fe)", "starting_structure": "a calculated one from the Alexandria database"}, "values": {"has_imaginary_modes": true, "most_imaginary_frequency_cm-1": -69, "most_imaginary_at": "M", "highest_frequency_cm-1": 506, "optical_frequencies_at_gamma_cm-1": [-46, -46, 34, 61, 61, 80, 86, 86, 88, 94, 94, 94, 120, 120, 131, 135, 135, 138, 160, 162, 176, 176, 177, 189, 189, 191, 199, 206, 206, 245, 245, 245, 254, 254, 255, 289, 289, 291, 299, 305, 322, 322, 333, 340, 372, 399, 442, 442, 445, 447, 467], "highest_longitudinal_frequency_at_gamma_cm-1": 504, "frequencies_at_zone_boundary_cm-1": {"M": [-69, -69, 22, 22, 60, 60, 63, 63, 72, 72, 81, 81, 99, 99, 102, 102, 128, 128, 138, 138, 151, 151, 155, 155, 175, 175, 183, 183, 195, 195, 218, 218, 232, 232, 269, 269, 274, 274, 288, 288, 301, 301, 313, 313, 326, 326, 373, 373, 406, 406, 442, 442, 458, 458], "A": [-53, -53, -17, -17, 58, 58, 67, 68, 68, 79, 83, 90, 92, 92, 97, 97, 106, 144, 145, 145, 152, 154, 155, 164, 164, 166, 166, 185, 185, 208, 217, 223, 223, 247, 267, 267, 277, 286, 286, 297, 297, 297, 309, 313, 324, 324, 371, 379, 400, 411, 442, 442, 450, 466], "Z": [-48, -48, 28, 28, 42, 42, 53, 53, 80, 80, 82, 82, 110, 110, 118, 118, 123, 123, 133, 133, 136, 136, 166, 166, 184, 184, 195, 195, 210, 210, 212, 212, 243, 243, 258, 258, 260, 260, 287, 287, 296, 296, 321, 321, 333, 333, 373, 373, 442, 442, 442, 442, 467, 467], "R": [-32, -32, 59, 59, 69, 69, 69, 69, 87, 87, 97, 97, 98, 98, 110, 110, 127, 127, 143, 143, 155, 155, 172, 172, 182, 182, 195, 195, 211, 211, 233, 233, 239, 239, 260, 260, 260, 260, 288, 288, 297, 297, 319, 319, 328, 328, 362, 362, 378, 378, 462, 462, 482, 482], "X": [32, 32, 42, 42, 57, 57, 77, 77, 82, 82, 90, 90, 97, 97, 114, 114, 119, 119, 150, 150, 161, 161, 178, 178, 186, 186, 199, 199, 209, 209, 224, 224, 232, 232, 259, 259, 275, 275, 277, 277, 294, 294, 321, 321, 327, 327, 365, 365, 381, 381, 456, 456, 486, 486]}, "dispersion_cm-1": {"(ζ, 0, 0)": {"ζ = 0": [-46, -45, 0, 0, 0, 34, 61, 62, 80, 86, 86, 88, 94, 94, 95, 120, 131, 135, 135, 138, 147, 160, 162, 176, 177, 188, 189, 191, 199, 205, 206, 234, 245, 245, 245, 254, 255, 256, 289, 290, 291, 299, 305, 322, 333, 340, 372, 372, 399, 442, 445, 447, 467, 504], "ζ = 5/24*": [-52, -15, 22, 48, 48, 54, 61, 68, 72, 82, 85, 92, 93, 104, 113, 119, 132, 132, 137, 138, 151, 162, 169, 175, 179, 185, 188, 195, 205, 208, 213, 230, 237, 243, 249, 249, 256, 270, 280, 281, 294, 300, 312, 312, 337, 347, 361, 368, 394, 415, 446, 465, 467, 501], "ζ = 1/4*": [-51, 16, 26, 52, 55, 60, 62, 71, 71, 81, 85, 92, 93, 104, 109, 123, 128, 131, 139, 142, 155, 161, 170, 176, 178, 187, 190, 196, 208, 210, 215, 228, 237, 240, 247, 250, 260, 272, 277, 279, 293, 301, 311, 315, 336, 345, 360, 366, 391, 409, 447, 464, 470, 500], "ζ = 1/2": [32, 32, 42, 42, 57, 57, 77, 77, 82, 82, 90, 90, 97, 97, 114, 114, 119, 119, 150, 150, 161, 161, 178, 178, 186, 186, 199, 199, 209, 209, 224, 224, 232, 232, 259, 259, 275, 275, 277, 277, 294, 294, 321, 321, 327, 327, 365, 365, 381, 381, 456, 456, 486, 486]}, "(ζ, ζ, 0)": {"ζ = 0": [-46, -45, 0, 0, 0, 34, 61, 62, 80, 86, 86, 88, 94, 94, 95, 120, 131, 135, 135, 138, 147, 160, 162, 176, 177, 188, 189, 191, 199, 205, 206, 234, 245, 245, 245, 254, 255, 256, 289, 290, 291, 299, 305, 322, 333, 340, 372, 372, 399, 442, 445, 447, 467, 504], "ζ = 1/4*": [-66, 31, 32, 51, 51, 57, 64, 76, 78, 78, 87, 91, 99, 105, 106, 109, 120, 130, 135, 141, 155, 162, 167, 174, 175, 188, 195, 197, 199, 206, 216, 216, 230, 247, 256, 259, 267, 271, 279, 281, 296, 302, 305, 322, 323, 336, 359, 374, 396, 418, 442, 449, 463, 497], "ζ = 1/2": [-69, -69, 22, 22, 60, 60, 63, 63, 72, 72, 81, 81, 99, 99, 102, 102, 128, 128, 138, 138, 151, 151, 155, 155, 175, 175, 183, 183, 195, 195, 218, 218, 232, 232, 269, 269, 274, 274, 288, 288, 301, 301, 313, 313, 326, 326, 373, 373, 406, 406, 442, 442, 458, 458]}, "(0, 0, ζ)": {"ζ = 0": [-46, -46, 0, 0, 0, 34, 61, 61, 80, 86, 86, 88, 94, 94, 94, 120, 120, 131, 135, 135, 156, 160, 176, 176, 177, 189, 189, 191, 199, 206, 206, 229, 245, 245, 247, 254, 254, 255, 289, 289, 294, 299, 322, 322, 333, 339, 372, 378, 433, 442, 442, 447, 463, 467], "ζ = 1/4*": [-46, -46, 15, 15, 40, 43, 54, 54, 69, 82, 82, 92, 104, 104, 104, 121, 121, 127, 136, 136, 139, 148, 172, 172, 186, 186, 192, 194, 198, 209, 209, 222, 244, 244, 253, 257, 257, 257, 288, 288, 294, 298, 321, 321, 332, 337, 372, 376, 436, 442, 442, 446, 465, 467], "ζ = 1/2": [-48, -48, 28, 28, 42, 42, 53, 53, 80, 80, 82, 82, 110, 110, 118, 118, 123, 123, 133, 133, 136, 136, 166, 166, 184, 184, 195, 195, 210, 210, 212, 212, 243, 243, 258, 258, 260, 260, 287, 287, 296, 296, 321, 321, 333, 333, 373, 373, 442, 442, 442, 442, 467, 467]}}, "density_of_states": {"bin_width_cm-1": 40, "percent_of_modes": [2, 11, 14, 10, 11, 9, 10, 10, 5, 5, 2, 6, 2], "percent_imaginary": 2.7}, "mean_frequency_cm-1": null, "zero_point_energy_meV_per_atom": null, "vibrational_entropy_J_per_K_mol_atoms": null, "isochoric_heat_capacity_J_per_K_mol_atoms": null}, "ground_state": {"method": "r²SCAN+U", "program": "our DFT code", "energy_above_hull_meV_per_atom": 102, "magnetic_order": "ferromagnetic", "kind_of_order_is_decided_in_this_method": false}, "notes_on_the_results": {"notes": ["There are imaginary modes at 5 of the 6 wavevectors that were calculated. The lowest calculated mode is 69i cm⁻¹ at M. It has 81% of its kinetic energy on F and 11% on Sn. F moves furthest. So the crystal would distort at 0 K, unless zero-point motion prevents it. Heat can make such a structure stable, which harmonic phonons can't show.", "The sums over the modes don't count as values, since they need every mode to be real. With every imaginary mode, which is 2.7% of all, taken as a real one of the same size, the sums over the zone give a mean frequency of 210 cm⁻¹, a zero-point energy of 39.0 meV per atom, and at 298 K an entropy of 31.4 and a heat capacity of 22.4 J/(K·mol of atoms).", "The forces are those of its calculated ferromagnetic order at 0 K.", "The remaining notes are on the crystal's structure and ground state.", "The magnetic order is undecided, since the lowest states are too close to rank with confidence."]}, "run_times": {"this_property": ["Our DFT code, r²SCAN+U single point (18 atoms, 64 k-points, spin-polarised): 31 s on 4 vCPUs (Intel Xeon).", "Our DFT code, r²SCAN+U single point, 73 runs (spin-polarised): from 19 s (18 atoms, 64 k-points) to 65 s (36 atoms, 32 k-points) on 16 vCPUs, summing to 52 min.", "Our DFT code, PBEsol+U single point, 5 runs (18 atoms, spin-polarised): from 13 s (18 k-points, light settings) to 36 s (150 k-points) on 4 vCPUs (Intel Xeon), summing to 98 s.", "Our DFT code, PBEsol+U search for the lowest filling of the orbitals, 2 runs (18 atoms, 8 k-points, spin-polarised, light settings): 8 to 41 s each on 4 vCPUs (Intel Xeon).", "Our DFT code, PBEsol+U relaxation (18 atoms, 75 k-points, spin-polarised, 7 steps): 17 s on 16 vCPUs (AMD EPYC).", "Our DFT code, PBEsol+U single point with band energies, 2 runs (18 atoms, 150 k-points, spin-polarised): 15 s (bands at 22 k-points) and 20 s (bands at 45 k-points) on 16 vCPUs (AMD EPYC).", "Our DFT code, PBEsol+U single point with band energies (18 atoms, 150 k-points, bands at 14 k-points, spin-polarised): 51 s on 4 vCPUs (Intel Xeon).", "Our DFT code, PBEsol+U DFPT permittivity and Born charges with their ground state (18 atoms, 75 k-points, further k-points of its own for the field's response, spin-polarised): 74 s on 16 vCPUs (AMD EPYC).", "phonopy, phonon spectrum and thermal properties from given force constants (18 atoms): 4 s on 4 vCPUs (Intel Xeon).", "phonopy, phonon density of states from given force constants (18 atoms): 2 s on 4 vCPUs (Intel Xeon).", "phonopy, phonon dispersion from given force constants (18 atoms): 2 s on 4 vCPUs (Intel Xeon).", "Together these used 15 vCPU-hours."]}}